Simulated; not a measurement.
{"step": "Ni(CH2CHCH2)(Cp)* → Ni(CH2CCH2)(Cp)* + H*", "covered_by": "Si*, 14 in the cell, or 13.4 a nm²", "abbreviations": {"Cp": "cyclopentadienyl, C5H5"}, "face": "δ-Ni₂Si(100)", "about": "Part of a network of reactions for the thermal atomic layer deposition of Ni2Si on itself. The slab was cut from the crystal at rev-vdW-DF2's lattice (a = 5.016, b = 3.715, c = 7.040 Å), and is 6.9 Å thick, with its lowest 44% of atoms held and Ni outermost. In rev-vdW-DF2 it had the lowest surface energy, by only 1 to 3%, of 57 endings of 9 low-index faces that aren't polar, each in its smallest cell, at chemical potentials midway between those of the film's equilibria with its two neighbouring solids. In rev-vdW-DF2's tests of this slab with Cl, CO and an adatom, a finer k-mesh than the energies' moved an energy of adsorption by up to 0.007 eV (0.5%), a wider cell (where the site was the same) by 0.009 eV (0.7%), and more held layers by 0.07 eV (5.0%), where the percentages are of those energies' mean size. The film is taken to be this form of the crystal, though it may grow in another, or be amorphous.", "method": "Plane-wave PAW DFT in our DFT code. rev-vdW-DF2 made the structures and vibrations, from starts that learned potentials proposed, and r²SCAN+rVV10, optB88-vdW and RPBE are single points on those structures. optB88-vdW is close kin to rev-vdW-DF2, so their agreement shows little. RPBE has no dispersion, so it binds large fragments too weakly, to the slab and to each other. A star marks what is adsorbed. Energies are electronic, with no zero-point energy unless they say so. PET-MAD ran with D3 dispersion. The slab is Ni48Si24, with its lowest 32 atoms held, in a cell of 1.05 nm² by 27.5 Å, with a dipole correction. Its k-mesh is 2×2 shifted for structures and 3×3 for energies, which are extrapolated from a Gaussian smearing of 0.2 eV. Each energy had a search for lower electronic states. rev-vdW-DF2's also tested for a magnet, and the other methods have spin only where it found one. In a bond or a structure the slab's atoms are marked (s) and the layer's (l), and z is from the slab's highest atom under the layer alone. Atoms count as bonded within 1.22 times the sum of their covalent radii plus 0.1 Å, and hollows of different stacking aren't told apart. Wavenumbers are with the slab held still, so by the reduced mass the stretch of a bond to one of its atoms is too low, by up to about half where that atom is much the lighter. The layer is held still too, so the stretch of a heavy atom's bond to one of its light atoms can be several times too low. The layer serves as the surface. Its atoms stay near their places in the lowest arrangement found in which all touch the slab, and none of the slab's moves by over about 1.8 Å. Each energy is taken against that layer alone. Whatever the equation names is added to the whole layer. Whether such a layer would form, or last at a process's temperature, isn't tested here. Each reactant and product is at its lowest found, in a cell of its own with the whole layer.", "the_layer_alone_in_rev-vdW-DF2": {"copies_by_their_bonds": {"Si to 2 Ni": 4, "Si to 3 Ni and 2 Si": 4, "Si to 2 Ni and 1 Si": 2, "Si to 3 Ni and 1 Si": 2, "Si to 1 Ni": 2}, "contacts_of_bonding_length_between_copies": {"Si–Si": 18}}, "search": "The learned potential PET-MAD began 18 scans and 40 guesses with the bonds half made, and refined the lowest. DFT tried 2 of its lowest paths, and a lower one may exist. Moves between sites are taken to be faster than the step.", "known_errors": ["Against 15 barriers of small molecules on Ru, Rh, Ir and NiAl, derived from measurements (three are those of functionals that match molecular beams, one of them RPBE), the mean absolute error was 0.41 eV (46% of the mean size) in rev-vdW-DF2, 0.50 (55%) in r²SCAN+rVV10, 0.35 (39%) in optB88-vdW and 0.16 (18%) in RPBE. On average rev-vdW-DF2 put the 7 from the gas 0.56 eV (77%) too low, the 5 splittings on the surface 0.29 eV (31%) too low and the 3 recombinations 0.28 eV (22%) too high. In rev-vdW-DF2, 29 differences between them of over 0.2 eV (0.87 on average) were 58% off, and 86% had the right sign. So rev-vdW-DF2 missed our pass mark (0.2 eV and 25%, with differences under 50% off and 85% right in sign). RPBE met it. Trends between faces are barely tested. No measured case had a halogen, a precursor or a large ligand, or was on Mo or a silicide.", "In all 26 whole reactions that were checked against tabulated enthalpies (of metal halides, carbonyls and RuO₄), all four methods put the way from the gaseous precursor to the film too far uphill, by a mean 1.6 to 1.9 eV a molecule (47% to 57% of the mean size). Their spread doesn't show this error, and how it's shared among the steps is unknown.", "That check is of clean faces. Among spectators only two values were checked, water's binding among O on Ru and CO's barrier to burning among O on Rh (with 0.44 of a layer, against the measured 0.5), and the mean absolute error was 0.18 eV (20% of the mean size) in rev-vdW-DF2, 0.33 (37%) in r²SCAN+rVV10, 0.18 (21%) in optB88-vdW and 0.27 (30%) in RPBE. These are too few for a pass.", "A lower arrangement may exist. A fragment that is no step's reactant has seldom had such a start.", "Of 161 random states and tops on covered faces, a search twice as long from another seed found one lower by over 0.1 eV for 29 (18%), by 1.12 eV at most, and only a higher one for 25. It found one for 1 of the 2 that had none.", "In 14 random cases with no spin in the narrower cells, VASP's r²SCAN+rVV10 gave the saddles' heights over their two ends within 0.008 eV of this program's on average (1.0% of their mean size), and 0.04 eV at worst."], "outcome": "The top is a saddle that was converged on DFT's forces, with a negative curvature along its mode. DFT relaxations from its two sides gave the structures before and after it. Those could stop at 0.05 eV/Å, so either may be a shelf and no true minimum.", "top_above_the_reactants_eV": {"covered": {"rev-vdW-DF2": 2.47, "r²SCAN+rVV10": 2.67, "optB88-vdW": 2.54, "RPBE": 2.43, "range": "0.24 eV, 9% of their mean size (0.20 eV without RPBE)"}, "clean": {"rev-vdW-DF2": 1.51, "r²SCAN+rVV10": 1.52, "optB88-vdW": 1.65, "RPBE": 1.68}}, "top_above_the_free_molecule_eV": {"covered": {"rev-vdW-DF2": 0.2, "r²SCAN+rVV10": 0.07, "optB88-vdW": 0.21, "RPBE": 1.45, "range": "1.38 eV, 286% of their mean size (0.14 eV without RPBE)", "signs": "agree"}, "clean": {"rev-vdW-DF2": -1.75, "r²SCAN+rVV10": -2.04, "optB88-vdW": -1.45, "RPBE": 0.39}}, "rise_of_the_top_from_the_clean_face_eV": {"rev-vdW-DF2": 1.95, "r²SCAN+rVV10": 2.11, "optB88-vdW": 1.66, "RPBE": 1.06, "range": "1.05 eV, 62% of their mean size (0.45 eV without RPBE)", "signs": "agree"}, "rates": {"about": "By transition-state theory, at kT/h over the highest in free energy of the top and the two sides, with no tunnelling, diffusion or count of equivalent paths. Where two fragments meet, a constant is per site, and is to be multiplied by both coverages. The adsorbate's atoms vibrate harmonically on a rigid slab, with imaginary modes and those under 50 cm⁻¹ raised to that, which understates the entropy of what is loosely bound. They leave out the layer's own vibrations and the entropy of its arrangements. The products apart have no energy here, so no rise to them is counted.", "°C": [200, 300, 400], "forward": {"rev-vdW-DF2_zero_point_change_to_the_top_eV": -0.23, "rev-vdW-DF2_prefactor_over_the_top_at_300_°C_per_s": "2.1e+13", "log10_rate_constant_per_s": {"rev-vdW-DF2": [-10.6, -6.3, -3.3], "r²SCAN+rVV10": [-12.7, -8.1, -4.8], "optB88-vdW": [-11.4, -7.0, -3.9], "RPBE": [-10.2, -6.0, -3.0], "range": [2.5, 2.1, 1.8], "range_without_RPBE": [2.1, 1.8, 1.5]}}, "from_the_gas": {"about": "Of an ideal gas that is trapped at every collision, and then either leaves or takes this step, on 15 sites a nm².", "collisions_per_site_and_s_at_10_Pa": [6300.0, 5700.0, 5300.0], "log10_chance_per_collision": {"rev-vdW-DF2": [-5.7, -5.4, -5.2], "r²SCAN+rVV10": [-4.3, -4.3, -4.2], "optB88-vdW": [-5.8, -5.5, -5.3], "RPBE": [-19.0, -16.4, -14.6], "range": [14.7, 12.1, 10.4], "range_without_RPBE": [1.5, 1.2, 1.1]}}}, "in_rev-vdW-DF2": {"apart": {"Ni(CH2CHCH2)(Cp)*": "Ni to 1 Si; C to 1 Si", "H*": "H to 1 Si"}, "along_the_path": {"before": {"eV_against_the_top_on_the_structures_mesh": -1.28, "parting_C5–H6_Å": 1.1, "bonded": "Ni to 2 Si"}, "top": {"eV_against_the_top_on_the_structures_mesh": 0.0, "parting_C5–H6_Å": 1.35, "bonded": "Ni to 2 Si; C to 1 Si; H to 1 Si"}, "after": {"eV_against_the_top_on_the_structures_mesh": -0.73, "parting_C5–H6_Å": 2.69, "bonded": "Ni to 2 Si; C to 1 Si; H to 2 Si"}}, "at_the_top": {"bonds_to_the_slab_Å": {"Ni1–Si(l)": [2.17, 2.65], "C5–Si(l)": [1.98], "H6–Si(l)": [1.79]}, "own_bonds_Å": {"Ni1–C2": 1.96, "C2–C5": 1.49, "C5–H6": 1.35, "C5–C7": 1.39, "Ni1–C10": 2.13, "Ni1–C12": 2.15, "C10–C12": 1.43, "Ni1–C14": 2.11, "C12–C14": 1.42, "Ni1–C16": 2.14, "C14–C16": 1.44, "Ni1–C18": 2.16, "C10–C18": 1.43, "C16–C18": 1.42}, "bader_charge_e": -0.79, "bader_charges_e": {"Ni1": 0.25, "C2": -0.14, "C5": -0.59, "C7": -0.07, "C10": -0.12, "C12": -0.1, "C14": -0.1, "C16": -0.1, "C18": -0.09}, "work_function_eV": {"the_layer_alone": 4.92, "with_it": 4.21}, "wavenumbers_cm-1": "646i 47 53 61 88 117 123 166 197 233 257 263 303 341 423 497 528 564 573 594 746 750 769 776 812 816 819 827 874 879 891 955 985 991 1000 1024 1037 1039 1110 1138 1242 1326 1331 1336 1400 1416 1420 1465 2929 2990 3020 3118 3118 3130 3138 3145 3154", "structure_Å": "Ni1 0.00 0.00 4.00; C2 -0.34 1.93 3.91; H3 -0.32 2.37 4.91; H4 -1.30 2.15 3.42; C5 0.85 2.26 3.07; H6 0.42 3.12 2.11; C7 2.02 2.71 3.65; H8 2.06 2.99 4.71; H9 2.96 2.77 3.10; C10 0.87 -1.87 4.54; H11 1.22 -2.61 3.83; C12 1.64 -0.82 5.11; H13 2.69 -0.60 4.88; C14 0.79 -0.06 5.95; H15 1.07 0.83 6.51; C16 -0.51 -0.68 5.96; H17 -1.38 -0.34 6.52; C18 -0.45 -1.80 5.10; H19 -1.28 -2.47 4.86; Si(l) 1.01 0.84 1.70; Si(l) -1.12 -0.40 2.18; Si(l) 0.34 4.05 0.59"}}, "notes": ["Ni(CH2CHCH2)(Cp)* is bound differently on the clean face (Ni to 3 Ni and 2 Si; C to 2 Ni; C to 1 Ni (×5)), so the two faces' values are of unlike states.", "The two faces' tops are bound in unlike ways, so their difference includes a change of path."], "doubts": ["Some of these results are doubtful; see the notes after them."], "notes_on_the_results": {"doubts": ["Ni(CH2CHCH2)(Cp)* moves an atom of the slab or the layer by 0.77 Å, so it doesn't simply lie on the face as that was cut.", "Ni(CH2CHCH2)(Cp)* on the clean face has a ring that lies on the slab, and holds its Ni by only one carbon, so it's well on the way to splitting.", "H* moves an atom of the slab or the layer by 0.86 Å, so it doesn't simply lie on the face as that was cut.", "The top moves an atom of the slab or the layer by 0.87 Å, so it doesn't simply lie on the face as that was cut."]}, "run_times": ["a search for a fragment's layers with the learned potential PET-MAD (97 atoms): 3,870 s on 16 vCPUs (AMD EPYC).", "anneals by molecular dynamics, and relaxations with a learned potential, and not DFT (86 atoms): 100 s on one shared H100.", "relaxations with a learned potential, and not DFT (86 atoms): 1 s on one shared H100.", "rev-vdW-DF2 relaxation of a slab in our DFT code, 5 runs (86 atoms): 56 to 101 s each on 16 vCPUs (AMD EPYC, Intel Xeon).", "rev-vdW-DF2 single point on a slab in our DFT code, with a search for lower electronic states, 4 runs (86 to 105 atoms): 29 to 320 s each on 16 vCPUs (AMD EPYC).", "a search for a fragment's poses with the learned potential PET-MAD (105 atoms): 2,789 s on 16 vCPUs (Intel Xeon).", "a search for a step's saddles with the learned potential PET-MAD (105 atoms): 2,810 s on 16 vCPUs (AMD EPYC).", "rev-vdW-DF2 search for a saddle and its ends in our DFT code, with the learned potential PET-MAD choosing the steps (105 atoms): 1,301 s on 16 vCPUs (Intel Xeon).", "r²SCAN+rVV10 single point on a slab in our DFT code, with a search for lower electronic states, 2 runs (86 to 105 atoms): 166 to 289 s each on 16 vCPUs (AMD EPYC).", "optB88-vdW single point on a slab in our DFT code, with a search for lower electronic states, 2 runs (86 to 105 atoms): 109 to 136 s each on 16 vCPUs (Intel Xeon).", "RPBE single point on a slab in our DFT code, with a search for lower electronic states, 2 runs (86 to 105 atoms): 68 to 187 s each on 16 vCPUs (Intel Xeon).", "rev-vdW-DF2 force constants of an adsorbate by finite differences in our DFT code, 4 runs (105 atoms): 429 to 1,044 s each on 16 vCPUs (AMD EPYC, Intel Xeon)."]}